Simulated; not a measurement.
{"formula": "CdGaSbSe", "space_group": "R3m", "property": "surface energy and band edges", "of": {"face": "(1 1 -2 0)", "termination": "CdGaSbSe, with CdGaSbSe at 2.15 Å beneath it as cut"}, "method": {"name": "r²SCAN+rVV10 on a slab, with HSE06 for the band edges that are marked so", "program": "dft", "known_error": "In our tests on ten faces, ionisation energies were on average 0.4 eV off in HSE06 and 0.8 in r²SCAN, and up to 1.1 and 1.7 too low (MgO), and seven faces' affinities 0.3 and 0.4 eV off on average, and up to 0.9 and 1.2; the surface energy is untested."}, "notes": ["The cut breaks 3.8 Cd–Se (2.68 Å) and 3.8 Ga–Sb (2.63 Å) bonds per nm², for the two new faces together.", "The slab is bare and stoichiometric. A learned potential (PET-OMat) chose its cut and starting positions, from which r²SCAN+rVV10 relaxed it, with its middle held. A reconstruction may have been missed.", "The remaining notes are on the crystal's structure and ground state.", "Without spin–orbit coupling, a narrow gap in r²SCAN+rVV10 of a compound of Sb, Te, Hg or Tl can be too wide as well as too narrow.", "With spin–orbit coupling a gap in r²SCAN+rVV10 is usually too narrow, so it needn't be nearer the real one than the gap without."], "values": {"surface_energy_J_per_m2": 0.55, "ionisation_energy_eV": 4.99, "electron_affinity_eV": 4.38, "ionisation_energy_hse06_eV": 5.15, "electron_affinity_hse06_eV": 4.18, "gap_at_face_eV": 0.61, "tensile_surface_stress_averaged_over_directions_N_per_m": 0.4, "outer_atoms_move_out_from_slab_middle_A": {"Sb": 0.33, "Cd": -0.52, "Ga": -0.51, "Se": 0.12}}, "structure": {"cell": {"a": 4.305, "c": 21.238}, "sites": [["Cd", "3a", 0, 0, 0], ["Ga", "3a", 0, 0, 0.4956], ["Sb", "3a", 0, 0, 0.8692], ["Se", "3a", 0, 0, 0.3799]], "relaxed_in": "r²SCAN+rVV10", "starting_structure": "a guess, made by putting other elements into a structure that a learned potential had relaxed, and scaling its cell", "slab": {"atoms": 40, "thickness_A": 21.5, "surface_cell": {"a": 7.46, "b": 7.5, "gamma": 70.7}}}, "ground_state": {"method": "r²SCAN+rVV10", "program": "dft", "energy_above_hull_meV_per_atom": 13, "magnetic_order": "none"}, "notes_on_the_results": {"notes": ["The values leave out spin–orbit coupling, which takes the crystal's gap from 0.61 to 0.41 eV, and can move both band edges."]}, "run_times": {"this_property": ["The learned potential PET-OMat, first guess at the structure, which DFT may not use (4 atoms): 14 s on 4 vCPUs (AMD EPYC).", "The learned potential PET-OMat, screening and relaxations of candidate slabs, 3 runs (at most 128 atoms): from 29 s (1 face) to 2.3 min (12 faces) on 16 vCPUs, summing to 3.5 min.", "r²SCAN+rVV10 relaxation in a fixed cell, 7 runs (cell with vacuum): from 30 s (16 atoms, 18 k-points, 5 steps) to 87 s (40 atoms, 12 k-points, 6 steps) on 16 vCPUs (AMD EPYC), summing to 6.6 min.", "r²SCAN+rVV10 single point, 14 runs: from 18 s (28 atoms, 8 k-points, cell with vacuum) to 3.9 min (48 atoms, 56 k-points, cell with vacuum) on 16 vCPUs (AMD EPYC), summing to 17 min.", "r²SCAN+rVV10 single point, 6 runs: from 16 s (4 atoms, 256 k-points) to 2.0 min (4 atoms, 1,872 k-points) on 4 vCPUs (AMD EPYC), summing to 4.2 min.", "r²SCAN+rVV10 single point with band energies, 3 runs (cell with vacuum): from 91 s (40 atoms, 21 k-points, bands at 21 k-points) to 3.5 min (24 atoms, 104 k-points, bands at 35 k-points) on 16 vCPUs (AMD EPYC), summing to 6.6 min.", "r²SCAN+rVV10 single point with band energies (4 atoms, 196 k-points, bands at 1 k-point): 8 s on 4 vCPUs (AMD EPYC).", "HSE06 single point with band energies (4 atoms, 196 k-points, bands at 3 k-points): 24 s on 16 vCPUs (AMD EPYC).", "HSE06 single point, 3 runs (cell with vacuum): from 9.9 min (16 atoms, 15 k-points) to 21 min (28 atoms, 8 k-points) on 16 vCPUs (AMD EPYC), summing to 47 min.", "Together these used 22 vCPU-hours.", "These runs were for 4 cuts of its faces together."]}}